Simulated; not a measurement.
{"formula": "BaGe", "space_group": "Cmcm", "property": "Raman spectrum", "method": {"name": "harmonic modes at Γ, from force constants by perturbation theory in r²SCAN", "program": "The DFT code, with our own scripts for the modes and their symmetries", "known_error": "In our tests on 8 metals, half of 23 measured Raman lines were met within 2.1%, but three were 13 to 15% off."}, "notes": ["Only a few kinds of bond are examined in naming a mode's motion, so it may also stretch others.", "The lines' areas aren't calculated.", "The k-points can move a metal's low modes far: in our tests a denser mesh raised one by half in one metal, and made a large imaginary one real in another."], "caution": "Some of these results are doubtful; see the notes after them.", "structure": {"cell": {"a": 5.08, "b": 12.061, "c": 4.322}, "sites": [["Ba", "4c", 0, 0.1365, 0.25], ["Ge", "4c", 0, 0.4361, 0.25]], "relaxed_in": "r²SCAN", "starting_structure": "a measured one from the Crystallography Open Database"}, "values": {"lines_allowed_by_symmetry": 6, "strongest_line_cm-1": null, "strongest_line_percent_of_area": null, "strongest_line_efficiency_1e-9_per_cm_per_sr": null, "total_efficiency_1e-9_per_cm_per_sr": null, "lines": [{"frequency_cm-1": 73, "symmetry": "B3g", "kinetic_energy_and_motion": "Ba 97%"}, {"frequency_cm-1": 79, "symmetry": "B1g", "kinetic_energy_and_motion": "Ba 66%, Ge 34%"}, {"frequency_cm-1": 91, "symmetry": "Ag", "kinetic_energy_and_motion": "Ba 100%"}, {"frequency_cm-1": 108, "symmetry": "B1g", "kinetic_energy_and_motion": "Ge 66%, Ba 34%"}, {"frequency_cm-1": 174, "symmetry": "B3g", "kinetic_energy_and_motion": "Ge 97%; stretches Ge–Ge"}, {"frequency_cm-1": 185, "symmetry": "Ag", "kinetic_energy_and_motion": "Ge 100%; stretches Ge–Ge"}], "optical_modes_by_where_symmetry_allows_them": {"Raman": "2Ag + 2B1g + 2B3g", "infrared": "B1u + B2u + B3u"}}, "ground_state": {"method": "r²SCAN", "program": "dft", "energy_above_hull_meV_per_atom": 0, "magnetic_order": "none"}, "notes_on_the_results": {"notes": ["In r²SCAN the crystal has no gap, so any laser would be in resonance.", "A separate calculation of its harmonic spectrum, by frozen waves, found no imaginary mode at its own wavevectors."]}, "run_times": {"this_property": ["r²SCAN DFPT Γ-point phonons with their ground state (4 atoms, 1,600 k-points): 3.6 min on 16 vCPUs (AMD EPYC)."]}}